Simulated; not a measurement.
{"formula": "NbAl3", "space_group": "I4/mmm", "property": "relaxed structure and ground state", "method": {"name": "rev-vdW-DF2", "program": "VASP 6.6.1", "in_general": "The crystal is relaxed with density functional theory in VASP, a plane-wave PAW code, using rev-vdW-DF2, a nonlocal van der Waals functional, with spin. DFT starts from a learned potential's guess (PET-MAD or PET-OMat) where that lies near the starting structure, and from the starting structure too where the guess goes far. A few collinear magnetic orders are tried wherever a moment survives, and the relaxation keeps the starting symmetry unless such an order lowers it. All this is at 0 K, for perfectly ordered crystals, without zero-point energy, spin–orbit coupling or a Hubbard U. VASP gives the energies, forces and stresses, and our own optimiser moves the atoms and the cell, with the stress corrected for the finite cutoff."}, "structure": {"cell": {"a": 3.84, "c": 8.613}, "sites": [["Nb", "2a", 0, 0, 0], ["Al", "2b", 0, 0, 0.5], ["Al", "4d", 0, 0.5, 0.25]], "relaxed_in": "rev-vdW-DF2", "starting_structure": "a calculated one from the Materials Project", "before_relaxation": {"space_group": "I4/mmm", "cell": {"a": 3.834, "c": 8.585}, "sites": [["Nb", "2a", 0, 0, 0], ["Al", "2b", 0, 0, 0.5], ["Al", "4d", 0, 0.5, 0.25]]}}, "values": {"volume_Å3_per_atom": 15.88, "density_g_per_cm3": 4.54, "formation_energy_eV_per_atom": -0.423, "band_gap_eV": 0.0, "magnetic_order": "none"}, "notes_on_the_results": {"notes": ["Relaxed NbAl₃: space group I4/mmm, 4 atoms in the primitive cell, 15.88 Å³ per atom, 4.54 g/cm³", "Neighbours: Nb has 12 Al (4 at 2.72 and 8 at 2.89 Å) [cuboctahedron]. Al1 has 4 Nb at 2.72 Å and 8 Al at 2.89 Å [cuboctahedron]. Al2 has 8 Al (4 at 2.72 and 4 at 2.89 Å) and 4 Nb at 2.89 Å [cuboctahedron]. The shortest Nb–Nb distance is 3.84 Å.", "Formation energy: −0.423 eV per atom, from bcc Nb (space group Im-3m) and fcc Al (space group Fm-3m).", "Magnetism: no moments survive from a start with parallel spins.", "Band gap (rev-vdW-DF2): none, as the valence and conduction bands overlap, by at least 0.32 eV. The density of states at the Fermi level, averaged over about 0.1 eV, is 0.15 per eV per atom."]}, "run_times": {"this_calculation": ["VASP, rev-vdW-DF2 single point (4 atoms, 75 k-points, spin-polarised, light settings): 24 s on 16 vCPUs (AMD EPYC).", "The learned potential PET-OMat, finite-difference Hessian to precondition DFT's relaxation, 2 runs (4 atoms): 11 s each on 4 vCPUs (AMD EPYC).", "VASP, rev-vdW-DF2 relaxation, 2 runs (4 atoms, 3 steps): 47 s (288 k-points) and 70 s (2,025 k-points) on 16 vCPUs (AMD EPYC).", "VASP, rev-vdW-DF2 single point with band energies (4 atoms, 800 k-points, bands at 743 k-points): 2.1 min on 16 vCPUs (AMD EPYC).", "Together these used 73 vCPU-minutes."]}}